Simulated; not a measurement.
{"formula": "CaAlPO", "space_group": "Pmc2_1", "property": "infrared spectrum", "method": {"name": "r²SCAN, from the harmonic vibrations at Γ and the Born charges", "program": "dft", "known_error": "In our tests of r²SCAN on 200 measured infrared and Raman lines of 41 crystals, half of the frequencies were within 1.6% and nine in ten within 7%, soft ones worst, but no intensity was compared with a measurement."}, "notes": ["By symmetry, the optical modes are 4A2, seen in Raman spectra alone; and 7A1 + 3B1 + 7B2, seen in both Raman and infrared spectra.", "Only a few kinds of bond are examined in naming a mode's motion, so it may also stretch others.", "The lines are at their harmonic, transverse frequencies. Stability away from Γ wasn't calculated. Intensities are areas, averaged over directions and for a mole of the formula as it's written. A relative one has the largest as 100, and is null where symmetry forbids the line. Brackets give the direction of the field that is absorbed. Only the main shares of the kinetic energy are given.", "The remaining notes are on the crystal's structure and ground state.", "The gap in r²SCAN is typically 20 to 30% too narrow, by our tests."], "caution": "Some of these results are doubtful; see the notes after them.", "structure": {"cell": {"a": 3.979, "b": 6.786, "c": 5.634}, "sites": [["Ca", "2a", 0, 0.2122, 0], ["Al", "2b", 0.5, 0.3822, 0.4027], ["P", "2a", 0, 0.2164, 0.5012], ["O", "2b", 0.5, 0.3919, 0.0744]], "relaxed_in": "r²SCAN", "starting_structure": "a calculated one from the Open Quantum Materials Database"}, "values": {"infrared_active_lines": 17, "strongest_line_cm-1": 417, "its_intensity_km_per_mol": 898, "total_intensity_km_per_mol": 2855, "highest_polar_longitudinal_frequency_cm-1": 725, "lines": [{"frequency_cm-1": 114, "symmetry": "A1 (∥ c)", "relative_intensity": 0, "raman_active": true, "kinetic_energy": "Ca 43%, P 29%, Al 18%"}, {"frequency_cm-1": 138, "symmetry": "A2", "relative_intensity": null, "raman_active": true, "kinetic_energy": "Ca 76%"}, {"frequency_cm-1": 143, "symmetry": "B2 (∥ b)", "relative_intensity": 1, "raman_active": true, "kinetic_energy": "Ca 56%, P 38%"}, {"frequency_cm-1": 161, "symmetry": "A2", "relative_intensity": null, "raman_active": true, "kinetic_energy": "P 51%, Al 32%, Ca 16%"}, {"frequency_cm-1": 193, "symmetry": "B1 (∥ a)", "relative_intensity": 6, "raman_active": true, "kinetic_energy": "Ca 59%, P 27%"}, {"frequency_cm-1": 212, "symmetry": "B2 (∥ b)", "relative_intensity": 25, "raman_active": true, "kinetic_energy": "Ca 61%, P 24%"}, {"frequency_cm-1": 220, "symmetry": "A1 (∥ c)", "relative_intensity": 0, "raman_active": true, "kinetic_energy": "Ca 62%, P 21%"}, {"frequency_cm-1": 259, "symmetry": "A1 (∥ c)", "relative_intensity": 5, "raman_active": true, "kinetic_energy": "Al 32%, Ca 32%, P 23%"}, {"frequency_cm-1": 301, "symmetry": "B2 (∥ b)", "relative_intensity": 2, "raman_active": true, "kinetic_energy": "P 50%, Ca 20%, Al 17%"}, {"frequency_cm-1": 324, "symmetry": "A1 (∥ c)", "relative_intensity": 27, "raman_active": true, "kinetic_energy": "P 62%, Ca 26%"}, {"frequency_cm-1": 330, "symmetry": "B2 (∥ b)", "relative_intensity": 0, "raman_active": true, "kinetic_energy": "P 30%, O 29%, Ca 26%"}, {"frequency_cm-1": 365, "symmetry": "A2", "relative_intensity": null, "raman_active": true, "kinetic_energy": "O 92%"}, {"frequency_cm-1": 378, "symmetry": "B1 (∥ a)", "relative_intensity": 19, "raman_active": true, "kinetic_energy": "O 80%"}, {"frequency_cm-1": 384, "symmetry": "A1 (∥ c)", "relative_intensity": 0, "raman_active": true, "kinetic_energy": "O 50%, P 30%, Al 18%"}, {"frequency_cm-1": 408, "symmetry": "B2 (∥ b)", "relative_intensity": 13, "raman_active": true, "kinetic_energy": "Al 51%, P 31%, O 17%"}, {"frequency_cm-1": 410, "symmetry": "A2", "relative_intensity": null, "raman_active": true, "kinetic_energy": "Al 61%, P 39%"}, {"frequency_cm-1": 417, "symmetry": "B1 (∥ a)", "relative_intensity": 100, "raman_active": true, "kinetic_energy": "Al 62%, P 32%"}, {"frequency_cm-1": 458, "symmetry": "A1 (∥ c)", "relative_intensity": 23, "raman_active": true, "kinetic_energy": "Al 59%, O 32%"}, {"frequency_cm-1": 536, "symmetry": "B2 (∥ b)", "relative_intensity": 1, "raman_active": true, "kinetic_energy": "Al 51%, O 49%", "motion": "stretches Al–O"}, {"frequency_cm-1": 648, "symmetry": "A1 (∥ c)", "relative_intensity": 44, "raman_active": true, "kinetic_energy": "O 72%, Al 27%", "motion": "stretches Al–O"}, {"frequency_cm-1": 674, "symmetry": "B2 (∥ b)", "relative_intensity": 50, "raman_active": true, "kinetic_energy": "O 73%, Al 27%", "motion": "stretches Al–O"}]}, "ground_state": {"method": "r²SCAN", "program": "dft", "energy_above_hull_meV_per_atom": 69, "magnetic_order": "none"}, "notes_on_the_results": {"notes": ["The Born charges, as means over directions and each element's atoms, are 2.27 for Ca, 2.58 for Al, −2.38 for P and −2.46 for O. A line's dipole needn't follow from the mean Born charges, since their principal values run from 1.79 to 2.69 for Ca, from 2.01 to 3.46 for Al and from −3.12 to −1.84 for O.", "In this method a strain lowers the structure's energy, so it is mechanically unstable, and these values are for it undistorted."]}, "run_times": {"this_property": ["r²SCAN DFPT Γ-point phonons, permittivity and Born charges with their ground state (8 atoms, 90 k-points, 420-point k-mesh for the density and further k-points of its own for the field's response): 27 s on 16 vCPUs (Intel Xeon)."]}}